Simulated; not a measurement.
{"formula": "Sc2Ti3Co2", "space_group": "C2/m", "property": "relaxed structure and formation energy", "method": {"name": "r²SCAN", "program": "dft", "known_error": "On magnetic metals in our tests, it missed measured formation enthalpies by 0.08 eV per atom and volumes by 2% on average. Its competing phases and elements may have used any of our builds. Put on one zero, their energies agreed within 0.13 meV per atom in nine of ten, but about one magnetic run in fifty ended in another state."}, "notes": ["A learned potential took the relaxation's first steps, and DFT finished it. No distortion of lower symmetry was looked for, except any that an order of spins or orbitals brings, so the crystal may be unstable against one.", "The hull is built from a list of measured and predicted phases of these elements, in the same method. Most of those were relaxed by a learned potential and then loosely by DFT, which in a few left the potential's cell as it was.", "In our tests the cohesive energies of 22 transition metals missed by 0.4 eV per atom on average, and a compound carries its elements' errors in proportion.", "The states at the Fermi level are averaged over about 0.1 eV.", "A label such as Ti1 counts that element's sites, in the structure's order.", "The formation energy is relative to hcp Sc (ferromagnetic in r²SCAN, unlike the real metal; the moments lower that metal by about 40 meV per Sc atom), ω-Ti (lower in r²SCAN than its usual form) and ferromagnetic fcc Co (lower in r²SCAN than its usual form).", "Our list of phases has no other structure of this formula, so none was compared.", "r²SCAN puts the magnetic metals Cr, Fe and Co too low in energy beside many of their compounds, so one that has been made can seem unstable, most of all where that element is among its competing phases. In our tests, the formation energies of CoSb, Co₂P, Zr₂Co, HfCo₂, FeGe, FeSi and Cr₃Si lay about 0.1 to 0.2 eV per atom above measured ones, but those of Pt's alloys with Cr or Fe (CrPt₃, FePt, FePt₃ and Fe₃Pt) lay about as far below.", "r²SCAN can give a metal moments that are too large, or that the real one lacks, and can choose the wrong order."], "values": {"formation_energy_eV_per_atom": -0.133, "energy_above_hull_meV_per_atom": 100, "cohesive_energy_eV_per_atom": 4.64, "band_gap_eV": 0.0, "states_at_fermi_level_per_eV_per_atom": 0.86, "unenhanced_sommerfeld_coefficient_mJ_per_K2_per_mol_of_atoms": 2.03, "density_g_per_cm3": 4.93, "volume_Å3_per_atom": 16.89, "magnetic_order": "antiferromagnetic", "kind_of_order_is_decided_in_this_method": true, "net_moment_μB_per_formula_unit": 0.0, "dimensions_of_bonding": 3, "is_polar": false, "nearest_neighbours_Å": {"Ti–Co": 2.4, "Sc–Co": 2.69}, "neighbours": {"Sc": "4 Co (2 at 2.69, 1 at 3.24 and 1 at 3.34 Å, the nearest two 71° apart), 7 Ti at 3.07 to 3.42 Å and 4 Sc (2 at 3.11 and 2 at 3.28 Å)", "Ti1": "4 Co at 2.49 Å, 6 Sc (4 at 3.07 and 2 at 3.42 Å) and 4 Ti at 3.11 Å", "Ti2": "3 Co (2 at 2.40 and 1 at 2.57 Å), 6 Ti (2 at 2.99, 1 at 3.10 and 3 at 3.11 Å) and 4 Sc (2 at 3.11 and 2 at 3.14 Å)", "Co": "5 Ti (2 at 2.40, 2 at 2.49 and 1 at 2.57 Å), 4 Sc (2 at 2.69, 1 at 3.24 and 1 at 3.34 Å) and 2 Co at 3.11 Å"}, "lowest_mixture_of_other_formulas": [{"formula": "TiCo", "space_group": "Pm-3m", "share_of_atoms": 0.571, "formation_energy_eV_per_atom": -0.408, "structure_is_from": "the Materials Project"}, {"formula": "Sc", "share_of_atoms": 0.286}, {"formula": "Ti", "share_of_atoms": 0.143}], "energy_above_that_mixture_meV_per_atom": 100}, "structure": {"cell": {"a": 10.793, "b": 3.108, "c": 7.82, "beta": 115.63}, "sites": [["Sc", "4i", 0.3514, 0, 0.1956], ["Ti", "2a", 0, 0, 0], ["Ti", "4i", 0.1197, 0, 0.4404], ["Co", "4i", 0.3356, 0, 0.7597]], "relaxed_in": "r²SCAN", "before_relaxation": {"source": "a calculated one from the Alexandria database", "space_group": "C2/m", "cell": {"a": 10.636, "b": 3.2, "c": 7.666, "beta": 115}, "sites": [["Sc", "4i", 0.353, 0, 0.1997], ["Ti", "2a", 0, 0, 0], ["Ti", "4i", 0.1194, 0, 0.4394], ["Co", "4i", 0.3422, 0, 0.7651]]}}, "run_times": {"relaxation_and_ground_state": ["The learned potential PET-OMat, first guess at the structure, which DFT may not use (7 atoms): 17 s on 4 vCPUs (Intel Xeon).", "r²SCAN single point, 2 runs (7 atoms): 11 s (108 k-points, spin-polarised) and 17 s (400 k-points, light settings) on 4 vCPUs (AMD EPYC).", "r²SCAN single point, 28 runs (spin-polarised): from 11 s (7 atoms, 432 k-points, light settings) to 55 s (14 atoms, 480 k-points) on 16 vCPUs (AMD EPYC), summing to 13 min.", "r²SCAN relaxation, 3 runs (spin-polarised): from 55 s (7 atoms, 400 k-points, 8 steps) to 81 s (14 atoms, 192 k-points, 9 steps) on 16 vCPUs (AMD EPYC), summing to 3.3 min.", "r²SCAN single point with band energies (14 atoms, 480 k-points, bands at 277 k-points, spin-polarised): 92 s on 16 vCPUs (AMD EPYC).", "Together these used 4.9 vCPU-hours."]}}